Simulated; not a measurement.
{"formula": "Cu2ZnSnS4", "space_group": "I-4", "property": "the gap and the moments in a hybrid functional", "method": {"name": "a hybrid functional, starting from the crystal as relaxed in r²SCAN", "program": "dft", "settings": {"hybrid": "PBE0"}, "run_in": "PBE0", "as_run": ["The DFT code calculated the crystal as relaxed in r²SCAN, with no atom moved, in PBE0, which has 25% exact exchange at every range, with the rest of exchange and correlation from PBE."], "in_general": "Bands and any moments are made self-consistent in the hybrid from the ground state's magnetic order, with atoms held and without spin–orbit coupling. The less a crystal screens, the more exact exchange it needs. In our tests against 125 nonmagnetic solids' measured gaps, HSE06 was mostly nearer where PBE0 gave under 5 eV, which averaged 0.5 too wide. PBE0 was nearer above. Beyond 6.5 eV both fell short. The DFT code gives the levels and the moments, and our own scripts find the band edges among them."}, "notes": ["The DFT code calculated the crystal as relaxed in r²SCAN, with no atom moved, in PBE0, which has 25% exact exchange at every range, with the rest of exchange and correlation from PBE."], "values": {"band_gap_by_PBE0_in_eV": 1.96}, "structure": {"cell": {"a": 5.414, "c": 10.823}, "sites": [["Cu", "2a", 0, 0, 0], ["Cu", "2c", 0, 0.5, 0.25], ["Zn", "2b", 0, 0, 0.5], ["Sn", "2d", 0, 0.5, 0.75], ["S", "8g", 0.2422, 0.2642, 0.3791]], "relaxed_in": "r²SCAN", "starting_structure": "a measured one from the Crystallography Open Database"}, "notes_on_the_results": {"notes": ["Band gap (PBE0): 1.96 eV, direct, at Γ. r²SCAN's own gap is 0.48 eV, and direct."]}, "run_times": {"this_calculation": ["PBE0 single point (8 atoms, 5×5×5 k-mesh): 15 s on 16 vCPUs (AMD EPYC).", "PBE0 single point with band energies (8 atoms, 5×5×5 k-mesh, bands at 1 k-point): 63 s on 16 vCPUs (Intel Xeon).", "Together these used 21 vCPU-minutes."]}}